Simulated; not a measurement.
{"formula": "GeIrTe", "space_group": "P2_1/c", "property": "elastic stiffness", "method": {"name": "r²SCAN, from the stresses under strains of about 1% with the atoms relaxed, at 0 K", "program": "dft", "known_error": "In our tests of r²SCAN on semiconductors and insulators without moments, the bulk modulus was typically 6% from the measured one (167 crystals), and the shear modulus 4%, mostly too high (57)."}, "notes": ["The constants are the independent ones, in Voigt's notation, with x along a and y in the plane of a and b.", "The first three moduli are a polycrystal's, as Hill's means of Reuss's and Voigt's bounds, and they give the sound speeds and the Debye temperature. The hydrostatic bulk modulus is a single crystal's, in the limit of zero pressure. The minimum conductivity is Cahill's estimate of what vibrations alone would carry in the same solid fully disordered, at high temperature, and isn't the crystal's.", "An elastically stable crystal can still have unstable vibrations.", "The values leave out spin–orbit coupling."], "caution": "The crystal's structure or ground state is in some doubt; see the notes after the results.", "structure": {"cell": {"a": 6.438, "b": 6.381, "c": 6.502, "beta": 114.48}, "sites": [["Ge", "4e", 0.1467, 0.1492, 0.3328], ["Ir", "4e", 0.2194, 0.0087, 0.7076], ["Te", "4e", 0.3404, 0.6218, 0.6352]], "relaxed_in": "r²SCAN", "starting_structure": "a calculated one from the Alexandria database"}, "values": {"bulk_modulus_GPa": 134, "shear_modulus_GPa": 88.3, "young_modulus_GPa": 217, "poisson_ratio": 0.23, "elastically_stable": true, "elastic_constants_GPa": {"C11": 235, "C12": 69.8, "C13": 72.8, "C22": 305, "C23": 70.3, "C33": 248, "C44": 84.1, "C55": 76.8, "C66": 104, "C15": 8.3, "C25": -17.4, "C35": -20.5, "C46": -26.4}, "density_g_per_cm3": 10.7, "hydrostatic_bulk_modulus_GPa": 133, "bulk_modulus_bounds_GPa": [133, 135], "shear_modulus_bounds_GPa": [85.2, 91.3], "universal_anisotropy_index": 0.38, "bulk_over_shear_modulus": 1.51, "young_moduli_along_x_y_z_GPa": [202, 271, 212], "linear_compressibilities_along_x_y_z_per_TPa": [2.76, 2.07, 2.71], "longitudinal_sound_speed_km_per_s": 4.84, "transverse_sound_speed_km_per_s": 2.87, "mean_sound_speed_km_per_s": 3.18, "debye_temperature_K": 347, "minimum_lattice_thermal_conductivity_W_per_m_K": 0.79}, "ground_state": {"method": "r²SCAN", "program": "dft", "energy_above_hull_meV_per_atom": 0, "magnetic_order": "none"}, "notes_on_the_results": {"notes": ["The remaining notes are on the crystal's structure and ground state.", "Learned potentials relaxed some other structures of this formula and put them higher, and DFT didn't calculate them, so one may still be lower.", "Without spin–orbit coupling, a narrow gap in r²SCAN of a compound of Sb, Te, Hg or Tl can be too wide as well as too narrow."]}, "run_times": {"this_property": ["r²SCAN relaxation in a fixed cell for the elastic constants, 8 runs (12 atoms, 240 k-points): from 28 s (5 steps) to 44 s (4 steps) on 16 vCPUs (AMD EPYC), summing to 4.7 min."]}}